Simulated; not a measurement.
{"formula": "ZnGaON", "space_group": "Pmc2_1", "property": "second-order optical susceptibility", "method": {"name": "r²SCAN perturbation theory to third order, for the electrons at low frequency with the ions held", "program": "The DFT code, with our own scripts for the figures over directions", "known_error": "In our tests on CdTe, ZnGeP₂, GaAs and ZnO, whose gaps in r²SCAN are under 1.5 eV, the largest entries were 1.2, 1.2, 1.35 and 3.2 times those measured with infrared light (ZnO's by Zu et al., arXiv:2304.14532), and a smaller entry was far rougher."}, "notes": ["The response has local fields but no excitons, and keeps r²SCAN's own gap, which is about 0.8 eV on its k-mesh, though a mesh can miss the band edges.", "d is half of χ⁽²⁾, in Voigt's notation with x, y and z along a, b and c. Symmetry, and Kleinman's at low frequency, gives the entries that aren't listed, and all change sign in the inverted crystal.", "A powder's d is Kurtz and Perry's root mean square over orientations, which ignores phase matching. The largest d is a size, without its sign.", "A direction in square brackets is a lattice vector's.", "r²SCAN can make the gap of an oxide of Zn far too narrow and the electrons' response too large, as in our tests it made ZnO's d₃₃ three times what Zu et al. (arXiv:2304.14532) measured.", "The remaining notes are on the crystal's structure and ground state.", "The gap of an oxide of Zn, Cd, In or tetravalent Sn in r²SCAN is often half the real one."], "values": {"powder_d_pm_per_V": 12.1, "largest_d_with_pump_and_harmonic_polarised_alike_pm_per_V": 20.5, "light_polarised_for_that_d": "along [201]", "d_pm_per_V": {"d31": -16.5, "d33": -6.43, "d32": -2.64}, "refractive_indices_for_light_polarised": {"along a": 2.255, "along b": 2.227, "along c": 2.265}, "miller_ratio_pm_per_V": 0.18}, "structure": {"cell": {"a": 3.227, "b": 5.541, "c": 5.229}, "sites": [["Zn", "2a", 0, 0.175, 0], ["Ga", "2b", 0.5, 0.3482, 0.4839], ["O", "2a", 0, 0.1805, 0.6009], ["N", "2b", 0.5, 0.3368, 0.1234]], "relaxed_in": "r²SCAN", "starting_structure": "a calculated one from the Materials Project"}, "ground_state": {"method": "r²SCAN", "program": "dft", "energy_above_hull_meV_per_atom": 76, "magnetic_order": "none"}, "notes_on_the_results": {"notes": ["Miller's ratio is the powder's d over the cube of the mean linear susceptibility. The run bounds its own numerical error at 0.04 pm/V in an entry of d.", "The remaining notes are on the crystal's structure and ground state.", "The crystal lies 76 meV per atom above another structure of this formula, one from our own calculations in space group P3m1."]}, "run_times": {"this_property": ["r²SCAN DFPT Raman tensors and χ⁽²⁾ with their ground state (8 atoms, 140 k-points, 832-point k-mesh for the density and further k-points of its own for the field's response): 3.9 min on 16 vCPUs (Intel Xeon)."]}}